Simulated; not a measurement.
{"step": "Rh(C2H4)2(acac)* → Rh(C2H4)2* + acac*", "abbreviations": {"acac": "acetylacetonate, C5H7O2"}, "face": "Rh(111)", "about": "Part of a network of reactions for the thermal atomic layer deposition of Rh on itself. The slab was cut from the crystal at rev-vdW-DF2's lattice (a = 3.811 Å), and is 6.6 Å thick, with its lowest 50% of atoms held. In rev-vdW-DF2's tests of this slab with Cl, CO and an adatom, a finer k-mesh than the energies' moved an energy of adsorption by up to 0.01 eV (0.6%), a wider cell (where the site was the same) by 0.04 eV (2.1%), and more held layers by 0.06 eV (3.0%), where the percentages are of those energies' mean size. The clean slab has no moment in rev-vdW-DF2, but r²SCAN+rVV10 has a magnetic state that is 3 meV an atom lower, which isn't used.", "method": "Plane-wave PAW DFT in our DFT code. rev-vdW-DF2 made the structures and vibrations, from starts that learned potentials proposed, and r²SCAN+rVV10, optB88-vdW and RPBE are single points on those structures. optB88-vdW is close kin to rev-vdW-DF2, so their agreement shows little, and RPBE has no dispersion, so it binds large fragments too weakly. A star marks what is adsorbed. Each fragment is alone in its cell on a clean face, where a film that grows is crowded and rough. Energies are electronic, with no zero-point energy unless they say so. The slab is Rh100, with its lowest 50 atoms held, in a cell of 1.57 nm² by 25 Å, with a dipole correction. Its k-mesh is 2×2 shifted for structures and 3×3 for energies, which are extrapolated from a Gaussian smearing of 0.2 eV. Each energy had a search for lower electronic states. rev-vdW-DF2's also tested for a magnet, and the other methods have spin only where it found one. Wavenumbers are with the slab held still, so by the reduced mass the stretch of a bond to one of its atoms is too low, by up to about half where that atom is much the lighter. Reactants and products are each at their lowest found, and apart, from runs that aren't among those timed here. For a metal complex that any cycle doses, a whole silane, H2, O2, O3 and N2O, that is only among the forms in which it lands from the gas. Free molecules and solids were relaxed in rev-vdW-DF2 too, in cells and meshes of their own, and each method has one cutoff for them and the slab. Atoms count as bonded within 1.22 times the sum of their covalent radii plus 0.1 Å, and hollows of different stacking aren't told apart.", "search": "The learned potential PET-MAD began 32 scans, and refined the lowest, which it also tried at 24 other places. Another learned potential climbed from 32 copies of the lowest tops. DFT tried 4 of the lowest paths, and a lower one may exist. Moves between sites and conformers are taken to be faster than the step. One calculator jumped between all these structures, which is the likely cause of any warning on its trajectory's energy.", "known_errors": ["Against 15 barriers of small molecules on Ru, Rh, Ir and NiAl, derived from measurements (three are those of functionals that match molecular beams, one of them RPBE), the mean absolute error was 0.41 eV (46% of the mean size) in rev-vdW-DF2, 0.50 (55%) in r²SCAN+rVV10, 0.35 (39%) in optB88-vdW and 0.16 (18%) in RPBE. On average rev-vdW-DF2 put the 7 from the gas 0.56 eV (77%) too low, the 5 splittings on the surface 0.29 eV (31%) too low and the 3 recombinations 0.28 eV (22%) too high. In rev-vdW-DF2, 29 differences between them of over 0.2 eV (0.87 on average) were 58% off, and 86% had the right sign. So rev-vdW-DF2 missed our pass mark (0.2 eV and 25%, with differences under 50% off and 85% right in sign). RPBE met it. Trends between faces are barely tested. No measured case had a halogen, a precursor or a large ligand, or was on Mo or a silicide.", "In all 26 whole reactions that were checked against tabulated enthalpies (of metal halides, carbonyls and RuO₄), all four methods put the way from the gaseous precursor to the film too far uphill, by a mean 1.6 to 1.9 eV a molecule (47% to 57% of the mean size). Their spread doesn't show this error, and how it's shared among the steps is unknown.", "A random 162 steps were searched again on PET-MAD alone, about three times as hard and from another seed. In rev-vdW-DF2 its top was over 0.1 eV lower (about 14% of a typical barrier) in 24, and that much higher in 11. Only 10 of the lower ones were converged saddles that lead to the products, and those were at most 0.5 eV lower.", "As a test of the program alone, VASP made r²SCAN+rVV10 single points on the same structures for 1099 steps of smaller fragments without spin. Its barriers differed from our DFT code's by a mean 0.004 eV (0.6% of their mean size), and by at most 0.03."], "outcome": "The top is a saddle that was converged on DFT's forces, with a negative curvature along its mode. DFT relaxations from its two sides gave the structures before and after it. Those could stop at 0.05 eV/Å, so either may be a shelf and no true minimum.", "top_above_the_reactants_eV": {"rev-vdW-DF2": 0.45, "r²SCAN+rVV10": 0.56, "optB88-vdW": 0.45, "RPBE": 0.38, "range": "0.18 eV, 39% of their mean size (0.11 eV without RPBE)"}, "top_above_the_free_molecule_eV": {"rev-vdW-DF2": -2.02, "r²SCAN+rVV10": -2.56, "optB88-vdW": -2.03, "RPBE": 0.85, "range": "3.41 eV, 183% of their mean size (0.54 eV without RPBE)", "signs": "differ, but only by RPBE's"}, "reaction_energy_eV": {"rev-vdW-DF2": 0.0, "r²SCAN+rVV10": 0.02, "optB88-vdW": 0.07, "RPBE": -0.17, "range": "0.24 eV, of values near zero (0.07 eV without RPBE)", "signs": "differ, but only by RPBE's"}, "rates": {"about": "By transition-state theory, at kT/h over the highest in free energy of the top and the two sides, with no tunnelling, diffusion or count of equivalent paths. Where two fragments meet, a constant is per site, and is to be multiplied by both coverages. The adsorbate's atoms vibrate harmonically on a rigid slab, with imaginary modes and those under 50 cm⁻¹ raised to that, which understates the entropy of what is loosely bound.", "°C": [200, 300, 400], "forward": {"rev-vdW-DF2_zero_point_change_to_the_top_eV": -0.05, "rev-vdW-DF2_prefactor_over_the_top_at_300_°C_per_s": "2.4e+13", "log10_rate_constant_per_s": {"rev-vdW-DF2": [9.1, 9.9, 10.5], "r²SCAN+rVV10": [7.9, 8.9, 9.7], "optB88-vdW": [9.0, 9.9, 10.5], "RPBE": [9.8, 10.5, 11.0], "range": [1.9, 1.6, 1.3], "range_without_RPBE": [1.2, 1.0, 0.8]}}, "backward": {"rev-vdW-DF2_zero_point_change_to_the_top_eV": 0.05, "rev-vdW-DF2_prefactor_over_the_top_at_300_°C_per_s": "1.6e+12", "log10_rate_constant_per_s": {"rev-vdW-DF2": [6.9, 7.8, 8.5], "r²SCAN+rVV10": [5.9, 7.0, 7.8], "optB88-vdW": [7.6, 8.4, 9.0], "RPBE": [5.8, 6.9, 7.7], "range": [1.8, 1.5, 1.3], "range_without_RPBE": [1.7, 1.4, 1.2]}}, "from_the_gas": {"about": "Of an ideal gas that is trapped at every collision, and then either leaves or takes this step, on 15 sites a nm².", "collisions_per_site_and_s_at_10_Pa": [5000.0, 4600.0, 4200.0], "log10_chance_per_collision": {"rev-vdW-DF2": [0.0, 0.0, 0.0], "r²SCAN+rVV10": [0.0, 0.0, 0.0], "optB88-vdW": [0.0, 0.0, 0.0], "RPBE": [-15.2, -13.6, -12.5], "range": [15.2, 13.6, 12.5], "range_without_RPBE": [0.0, 0.0, 0.0]}}}, "in_rev-vdW-DF2": {"apart": {"Rh(C2H4)2(acac)*": "Rh to 2 Rh; C to 1 Rh (×3); O to 1 Rh (×2)", "Rh(C2H4)2*": "Rh to 3 Rh; C to 1 Rh", "acac*": "C to 1 Rh (×3); O to 2 Rh; O to 1 Rh"}, "along_the_path": {"before": {"eV_against_the_top_on_the_structures_mesh": -0.23, "parting_Rh1–O19_Å": 2.12, "bonded": "Rh to 3 Rh; C to 1 Rh (×3); O to 1 Rh (×2)"}, "top": {"eV_against_the_top_on_the_structures_mesh": 0.0, "parting_Rh1–O19_Å": 2.9, "bonded": "Rh to 3 Rh; C to 1 Rh (×3); O to 2 Rh; O to 1 Rh"}, "after": {"eV_against_the_top_on_the_structures_mesh": -0.4, "parting_Rh1–O19_Å": 3.68, "bonded": "Rh to 3 Rh; C to 1 Rh (×3); O to 2 Rh (×2)"}}, "at_the_top": {"bonds_to_the_slab_Å": {"Rh1–Rh(s)": [2.57, 2.69, 2.95], "C18–Rh(s)": [2.1], "O19–Rh(s)": [2.18, 2.24], "C20–Rh(s)": [2.24], "C22–Rh(s)": [2.19], "O27–Rh(s)": [2.13]}, "own_bonds_Å": {"Rh1–C2": 2.16, "Rh1–C5": 2.17, "C2–C5": 1.4, "Rh1–C8": 2.13, "Rh1–C11": 2.13, "C8–C11": 1.41, "C14–C18": 1.51, "C18–O19": 1.37, "C18–C20": 1.48, "C20–C22": 1.45, "C22–C23": 1.51, "C22–O27": 1.35}, "bader_charge_e": -0.5, "bader_charges_e": {"Rh1": 0.4, "C2": -0.09, "C5": -0.08, "C8": -0.09, "C11": -0.07, "C14": 0.02, "C18": 0.48, "O19": -0.97, "C20": -0.1, "C22": 0.55, "C23": 0.02, "O27": -1.01}, "work_function_eV": {"clean": 5.42, "with_it": 4.5}, "d_band_centre_of_the_bonded_atoms_when_clean_eV": -1.77, "largest_move_of_a_slab_atom_Å": 0.16, "wavenumbers_cm-1": "41i 52 56 62 89 97 110 119 138 151 162 185 199 213 222 229 246 271 304 317 340 367 382 391 420 442 472 489 553 618 625 646 778 793 794 826 863 870 881 905 924 932 935 972 983 989 991 1075 1154 1164 1175 1195 1196 1209 1244 1340 1342 1383 1399 1401 1405 1409 1414 1417 1469 1483 2901 2904 2930 2954 2967 2990 3015 3016 3020 3024 3044 3060 3086 3092 3114", "structure_Å": "Rh1 0.00 0.00 2.23; C2 -0.99 -0.38 4.12; H3 -0.30 -0.24 4.95; H4 -1.88 0.25 4.13; C5 -0.97 -1.57 3.37; H6 -1.85 -1.88 2.80; H7 -0.26 -2.37 3.61; C8 1.67 0.78 3.29; H9 1.32 1.21 4.23; H10 2.22 1.48 2.64; C11 1.84 -0.61 3.13; H12 2.57 -0.99 2.41; H13 1.63 -1.29 3.96; C14 -4.93 0.24 2.97; H15 -5.19 -0.78 2.66; H16 -4.49 0.19 3.99; H17 -5.85 0.85 3.01; C18 -3.92 0.84 2.01; O19 -2.86 0.01 1.76; C20 -3.68 2.29 2.13; H21 -4.51 2.81 2.60; C22 -2.43 3.02 2.17; C23 -2.37 4.28 3.00; H24 -2.05 4.02 4.03; H25 -1.62 4.98 2.59; H26 -3.34 4.79 3.05; O27 -1.23 2.45 1.92; Rh(s) -0.49 -1.46 0.02; Rh(s) -1.80 0.86 0.05; Rh(s) 0.86 0.93 -0.01; Rh(s) -4.63 0.93 0.03; Rh(s) -3.23 -1.42 0.06; Rh(s) -3.27 3.27 0.16; Rh(s) -0.52 3.24 0.07"}}, "notes": ["Rh(C2H4)2(acac)* is taken as it lands from the gas, with no full bond from its Rh to the slab. A form with one may be much lower, and may be the one in which it lands on another face.", "Whatever has over nine atoms other than H is in a wider cell than the rest. Each energy is taken against its own cell's clean slab.", "In RPBE the reactant lies above the free molecule at this structure, so that method's rates here mean little."], "doubts": ["Some of these results are doubtful; see the notes after them."], "notes_on_the_results": {"doubts": ["On PET-MAD the molecule broke as it landed in 12 of 112 tries, so it probably also has a faster way to split than this one."]}, "run_times": ["a search for a fragment's poses with the learned potential PET-MAD (127 atoms): 2,050 s on 16 vCPUs (AMD EPYC).", "a search for a step's saddles with the learned potential PET-MAD (127 atoms): 3,123 s on 16 vCPUs (Intel Xeon).", "rev-vdW-DF2 search for a saddle and its ends in our DFT code, with the learned potential PET-MAD choosing the steps, 2 runs (127 atoms): 1,531 to 4,094 s each on 16 vCPUs (AMD EPYC).", "rev-vdW-DF2 relaxation of a slab in our DFT code (100 atoms): 59 s on 16 vCPUs (AMD EPYC).", "rev-vdW-DF2 single point on a slab in our DFT code, with a search for lower electronic states, 3 runs (100 to 127 atoms): 37 to 1,419 s each on 16 vCPUs (AMD EPYC).", "r²SCAN+rVV10 single point on a slab in our DFT code, with a search for lower electronic states, 2 runs (100 to 127 atoms): 352 to 645 s each on 16 vCPUs (AMD EPYC).", "optB88-vdW single point on a slab in our DFT code, with a search for lower electronic states, 2 runs (100 to 127 atoms): 75 to 189 s each on 16 vCPUs (AMD EPYC, Intel Xeon).", "RPBE single point on a slab in our DFT code, with a search for lower electronic states, 2 runs (100 to 127 atoms): 57 to 170 s each on 16 vCPUs (AMD EPYC).", "searches for saddles and their ends with a learned potential, and not DFT (127 atoms): 36 s on one shared H100.", "rev-vdW-DF2 force constants of an adsorbate by finite differences in our DFT code, 5 runs (127 atoms): 1,526 to 2,011 s each on 16 vCPUs (AMD EPYC)."]}